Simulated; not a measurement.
{"formula": "Li3TaO4", "space_group": "P2/c", "property": "quasiparticle band gap", "method": {"name": "G₀W₀ from r²SCAN, without phonons or spin–orbit coupling, but for the values that name the coupling", "program": "dft", "known_error": "In our tests on 47 oxides of early transition metals, G₀W₀ from r²SCAN was nearly always too wide: by 0.3 eV on average against ten band gaps, and by 1.2 against 37 edges of absorption. With Ti, V or Cr that is probably partly because our basis is incomplete."}, "notes": ["For the gap with spin–orbit coupling, each band edge is moved as the coupling moves it in r²SCAN.", "Excitons absorb light below this gap: by some tens of meV in a covalent semiconductor, by up to several tenths of an eV in an oxide, and by 1 to 4 eV where molecular ions or separate groups, such as NO₂⁻ or VO₄³⁻, hold them.", "The DFT code gives the quasiparticle levels, and our own scripts extrapolate them in plane waves and k-points and interpolate them onto a denser mesh of k-points.", "Coordinates of k are in the reciprocal axes of the conventional cell.", "The remaining notes are on the crystal's structure and ground state.", "A crystal with this formula and space group has been made, but this one began from another, predicted structure, and needn't have the same arrangement of atoms."], "structure": {"cell": {"a": 5.106, "b": 6.03, "c": 5.107, "beta": 108.66}, "sites": [["Li", "2e", 0, 0.082, 0.25], ["Li", "2e", 0, 0.6318, 0.25], ["Li", "2f", 0.5, 0.8753, 0.25], ["Ta", "2f", 0.5, 0.3444, 0.25], ["O", "4g", 0.2569, 0.1366, 0.019], ["O", "4g", 0.276, 0.3921, 0.4997]], "relaxed_in": "r²SCAN", "starting_structure": "a calculated one from the Open Quantum Materials Database"}, "values": {"band_gap_eV": 7.08, "gap_type": "indirect", "valence_top_at": "near k = (0.08, 0, −0.29)", "conduction_bottom_at": "Γ", "least_direct_gap_eV": 7.16, "least_direct_gap_at": "Γ", "numerical_error_eV": 0.08, "quasiparticle_weight_at_valence_top": 0.78, "quasiparticle_weight_at_conduction_bottom": 0.82, "gap_between_the_same_states_in_r²SCAN_eV": 5.04, "gap_between_the_same_states_with_bare_exchange_eV": 15.2, "band_gap_with_spin_orbit_eV": 7.06, "gap_type_with_spin_orbit": "indirect, but nearly direct", "least_direct_gap_with_spin_orbit_eV": 7.13}, "measured": ["Measured on Li3TaO4 (alloy, Fm-3m): band gap 4.65 eV.", "Measured on Li3TaO4 (alloy, Fm-3m): smallest direct gap 4.95 eV (diffuse reflectance)."], "ground_state": {"method": "r²SCAN", "program": "dft", "energy_above_hull_meV_per_atom": 0, "band_gap_eV": 5.03, "band_gap_with_spin_orbit_eV": 5.01, "magnetic_order": "none"}, "notes_on_the_results": {"notes": ["On 48 k-points, with the screening and the empty bands cut off at 100 eV, G₀W₀'s gap is an unconverged 6.77 eV. Extrapolating the mesh, from 24 and 48 points, changes that by 0.00 eV. Extrapolating the basis, by runs with harder PAW files and cutoffs of up to 260 eV on a coarser mesh, and by a remainder that is fitted to higher cutoffs in small cells, changes it by +0.30 eV. An edge lies between the mesh's points, where the correction is interpolated. The numerical error is about ±0.08 eV, mostly from the basis."]}, "run_times": {"this_property": ["G₀W₀@r²SCAN quasiparticle energies with their ground state, 4 runs (16 atoms): from 10 s (6 k-points, 384 bands, 100 eV screening cutoff) to 29 s (6 k-points, 777 bands, 165 eV screening cutoff) on 4 vCPUs (AMD EPYC), summing to 85 s.", "G₀W₀@r²SCAN quasiparticle energies with their ground state, 2 runs (16 atoms): 23 s (48 k-points, 384 bands, 100 eV screening cutoff) and 30 s (6 k-points, 1,478 bands, 260 eV screening cutoff) on 16 vCPUs (AMD EPYC).", "r²SCAN single point with band energies, 2 runs (16 atoms, 60 k-points): 11 s (bands at 17 k-points) and 13 s (bands at 2 k-points) on 4 vCPUs (AMD EPYC).", "r²SCAN+SOC single point with band energies (16 atoms, 60 k-points, with a search for the band edges over many further k-points): 14 s on 16 vCPUs (AMD EPYC).", "Together these used 25 vCPU-minutes."]}}